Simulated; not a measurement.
{"formula": "BaRhPd2Ga4", "space_group": "R-3m", "property": "plasma frequency and Fermi velocity", "method": {"name": "r²SCAN", "program": "The DFT code and BoltzTraP2 26.3.1", "known_error": "In our tests on 28 metals, its plasma frequencies missed the measured ones by 13% in the median and were mostly too high, most of all in the magnets Fe and FeSn, at 1.7 and 2.6 times the measured."}, "notes": ["BoltzTraP2 interpolated the bands from 169 irreducible k-points. The sums over the Fermi surface are at 300 K, without spin–orbit coupling. The plasma frequency is Drude's, unscreened. All electrons are taken to have one mean free path λ, which isn't calculated. Correlations that make electrons heavier are left out."], "structure": {"cell": {"a": 4.264, "c": 29.45}, "sites": [["Ba", "3a", 0, 0, 0], ["Rh", "3b", 0, 0, 0.5], ["Pd", "6c", 0, 0, 0.2258], ["Ga", "6c", 0, 0, 0.1357], ["Ga", "6c", 0, 0, 0.4114]], "relaxed_in": "r²SCAN", "starting_structure": "a calculated one from the Alexandria database"}, "values": {"plasma_frequency_eV": 4.64, "rms_fermi_velocity_1e5_m_per_s": 6.02, "resistivity_times_mean_free_path_1e-16_ohm_m2": 15.1, "lowest_plasma_frequency_eV": 2.4, "highest_plasma_frequency_eV": 5.42, "resistivity_times_mean_free_path_along_best_axis_1e-16_ohm_m2": 11.5, "resistivity_times_mean_free_path_along_worst_axis_1e-16_ohm_m2": 40.2}, "ground_state": {"method": "r²SCAN", "program": "dft", "energy_above_hull_meV_per_atom": 53, "magnetic_order": "none"}, "notes_on_the_results": {"notes": ["The plasma frequency is 5.42 eV in the ab plane and 2.40 along c, with a root mean square of 4.64. On their own k-mesh, these sums have 0.44 states per eV and atom at the Fermi level.", "The resistivity times λ is 11.5 × 10⁻¹⁶ Ω m² in the ab plane and 40.2 along c, with a harmonic mean of 15.1."]}, "run_times": {"this_property": ["r²SCAN single point with band energies (8 atoms, 392 k-points, bands at 66 k-points): 15 s on 4 vCPUs (AMD EPYC).", "r²SCAN single point with band energies, 2 runs (8 atoms, 392 k-points): 14 s (bands at 169 k-points) and 20 s (bands at 320 k-points) on 16 vCPUs (AMD EPYC).", "BoltzTraP2, band interpolation and Boltzmann transport, 2 runs (8 atoms, 5 bands): 5 s (66 irreducible k-points) and 6 s (169 irreducible k-points) on 4 vCPUs (AMD EPYC).", "Together these used 11 vCPU-minutes."]}}